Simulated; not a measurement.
{"series": "Defects on Ga's site in α-Ga2O3, at a charge of −1, as scatterers of heat", "what_changes": "the guest", "about": "These values are gathered from the members' own records, and the series may have further members that aren't given here. A pair of members is compared in the methods that have both. The methods disagree on it if two put it in opposite orders, each by more than any stated margin, and it's otherwise too close to tell if one is within that margin. Signs are counted likewise. A percentage is null where the mean size is within the margin. Agreement between methods doesn't show that they're right.", "quantities": [{"quantity": "the thermal resistivity that 1e20 defects per cm³ add at 300 K, in m K/kW", "methods_and_checks": ["Each value is from VASP's force constants in that method, our T-matrix for one defect, and phono3py's Boltzmann equation, with our own sum over the three lowest branches. HSE06 and PBEsol take part of their force constants from r²SCAN, so the three aren't independent. Scattering by free carriers is left out, and for dopants that give them the measured added resistivity is typically four times r²SCAN's. For other impurities r²SCAN's is typically off by a factor of 1.6, either way. Both missed our pass mark of 1.5. Defects nearly always lower the conductivity, so the tally of signs says little here."], "members": [{"member": "Mg", "r²SCAN": 2.02, "HSE06": 2.07, "PBEsol": 2.16}, {"member": "Ni", "r²SCAN": 0.993, "HSE06": 1.04, "PBEsol": 1.26}, {"member": "Zn", "r²SCAN": 1.69, "HSE06": 1.61, "PBEsol": 1.75}], "agreement": {"all methods": {"on_each_member's_sign": {"agree": 3, "disagree": 0}, "on_each_pair's_order": {"agree": 3, "disagree": 0}}, "HSE06 against r²SCAN": {"on_each_member's_sign": {"agree": 3, "disagree": 0}, "on_each_pair's_order": {"agree": 3, "disagree": 0}, "mean_difference": 0.00567, "mean_absolute_difference_as_percent_of_the_mean_size": 3.8, "mean_absolute_difference_in_changes_between_members_as_percent_of_their_mean_size": 12.7}, "PBEsol against r²SCAN": {"on_each_member's_sign": {"agree": 3, "disagree": 0}, "on_each_pair's_order": {"agree": 3, "disagree": 0}, "mean_difference": 0.156, "mean_absolute_difference_as_percent_of_the_mean_size": 9.9, "mean_absolute_difference_in_changes_between_members_as_percent_of_their_mean_size": 20.2}}}, {"quantity": "the fall in the conductivity, as a mean over directions, at 300 K with 1e20 defects per cm³, in per cent", "methods_and_checks": ["Each value is from VASP's force constants in that method, our T-matrix for one defect, and phono3py's Boltzmann equation, with our own sum over the three lowest branches. HSE06 and PBEsol take part of their force constants from r²SCAN, so the three aren't independent. Scattering by free carriers is left out, and for dopants that give them the measured added resistivity is typically four times r²SCAN's. For other impurities r²SCAN's is typically off by a factor of 1.6, either way. Both missed our pass mark of 1.5. Defects nearly always lower the conductivity, so the tally of signs says little here."], "members": [{"member": "Mg", "r²SCAN": 3.2, "HSE06": 2.9, "PBEsol": 3.2}, {"member": "Ni", "r²SCAN": 1.6, "HSE06": 1.5, "PBEsol": 1.9}, {"member": "Zn", "r²SCAN": 2.7, "HSE06": 2.3, "PBEsol": 2.6}], "agreement": {"margin": 1.0, "all methods": {"on_each_member's_sign": {"agree": 3, "disagree": 0}, "on_each_pair's_order": {"agree": 1, "disagree": 0, "too_close_to_tell": 2}}, "HSE06 against r²SCAN": {"on_each_member's_sign": {"agree": 3, "disagree": 0}, "on_each_pair's_order": {"agree": 1, "disagree": 0, "too_close_to_tell": 2}, "mean_difference": -0.267, "mean_absolute_difference_as_percent_of_the_mean_size": 10.7, "mean_absolute_difference_in_changes_between_members_as_percent_of_their_mean_size": 18.8}, "PBEsol against r²SCAN": {"on_each_member's_sign": {"agree": 3, "disagree": 0}, "on_each_pair's_order": {"agree": 1, "disagree": 0, "too_close_to_tell": 2}, "mean_difference": 0.0667, "mean_absolute_difference_as_percent_of_the_mean_size": 5.3, "mean_absolute_difference_in_changes_between_members_as_percent_of_their_mean_size": 25.0}}}, {"quantity": "the guest's mean stiffness against being moved alone, as a change in per cent from that of the atom that it replaces", "methods_and_checks": ["Each value is from VASP's force constants in that method, our T-matrix for one defect, and phono3py's Boltzmann equation, with our own sum over the three lowest branches. HSE06 and PBEsol take part of their force constants from r²SCAN, so the three aren't independent. Scattering by free carriers is left out, and for dopants that give them the measured added resistivity is typically four times r²SCAN's. For other impurities r²SCAN's is typically off by a factor of 1.6, either way. Both missed our pass mark of 1.5."], "members": [{"member": "Mg", "r²SCAN": -28.0, "HSE06": -27.0, "PBEsol": -25.0}, {"member": "Ni", "r²SCAN": -20.0, "HSE06": -17.0, "PBEsol": -17.0}, {"member": "Zn", "r²SCAN": -37.0, "HSE06": -35.0, "PBEsol": -35.0}], "agreement": {"margin": 2.0, "all methods": {"on_each_member's_sign": {"agree": 3, "disagree": 0}, "on_each_pair's_order": {"agree": 3, "disagree": 0}}, "HSE06 against r²SCAN": {"on_each_member's_sign": {"agree": 3, "disagree": 0}, "on_each_pair's_order": {"agree": 3, "disagree": 0}, "mean_difference": 2.0, "mean_absolute_difference_as_percent_of_the_mean_size": 7.1, "mean_absolute_difference_in_changes_between_members_as_percent_of_their_mean_size": 11.8}, "PBEsol against r²SCAN": {"on_each_member's_sign": {"agree": 3, "disagree": 0}, "on_each_pair's_order": {"agree": 3, "disagree": 0}, "mean_difference": 2.67, "mean_absolute_difference_as_percent_of_the_mean_size": 9.4, "mean_absolute_difference_in_changes_between_members_as_percent_of_their_mean_size": 5.9}}}]}